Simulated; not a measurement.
{"formula": "Sr2Pt8P", "space_group": "Amm2", "property": "optical response and colour of a metal", "method": {"name": "r²SCAN", "program": "dft", "known_error": "In our tests on 21 metals, its reflectance near 633 nm missed the measured one by 4 percentage points in the median, but by 19 to 28 in copper, TiN and AuAl₂, and in an earlier test by 38 in VN."}, "notes": ["The spectrum is that of independent particles, without local fields or spin–orbit coupling. The free electrons' damping isn't calculated, but taken as 0.1 eV. The transitions between bands are smeared by 0.1 eV, and their lifetimes, which would smooth peaks and dips, are left out.", "A reflectance is a flat surface's at normal incidence, and the colour is that of its mirror reflection in daylight. They and ε are means over polarisations. The film is free-standing and has that mean ε, and the sunlight is AM1.5G. The sphere is far smaller than the wavelength, and a value for a range is a mean over photon energy.", "The lowest plasmon is taken as the first energy at which ε₁ rises through zero with an ε₂ under 2, or under 5 if that zero is sharp."], "structure": {"cell": {"a": 4.245, "b": 17.716, "c": 5.446}, "sites": [["Sr", "4d", 0, 0.1213, 0], ["Pt", "2a", 0, 0, 0.488], ["Pt", "2b", 0.5, 0, 0.868], ["Pt", "4d", 0, 0.2007, 0.4999], ["Pt", "4e", 0.5, 0.1094, 0.4955], ["Pt", "4e", 0.5, 0.2487, 0.7529], ["P", "2b", 0.5, 0, 0.2755]], "relaxed_in": "r²SCAN", "starting_structure": "a calculated one, made by putting other elements into a structure from the Materials Project or the Crystallography Open Database and relaxing it with the learned potential PET-OMat"}, "values": {"unscreened_plasma_energy_of_free_electrons_eV": 3.59, "least_unscreened_plasma_energy_over_polarisations_eV": 2.65, "polarisation_of_plasmon_and_onset": "along a", "lowest_plasmon_eV": null, "interband_onset_eV": null, "reflectance_percent": {"450 nm": 54, "550 nm": 60, "633 nm": 61, "650 nm": 62}, "permittivity_at_633_nm": {"ε1": -6.1, "ε2": 24}, "interband_ε2": {"0.5 eV": 79, "0.75 eV": 48, "1 eV": 43, "1.25 eV": 37, "1.5 eV": 29, "2 eV": 23, "3 eV": 13, "5 eV": 5.7}, "plasmonic_quality_−ε1/ε2_at_633_nm": 0.26, "colour_CIELAB": {"L*": 82, "a*": 0, "b*": 5, "C*": 5}, "sunlight_absorbed_by_an_opaque_piece_percent": 38, "daylight_through_a_10_nm_film_percent": 22, "width_of_hyperbolic_range_eV": 0.0, "absorption_of_a_small_sphere_in_water_um2_per_um3": {"400 to 700 nm": 16, "700 to 1350 nm": 4.3}, "mean_interband_ε2_from_800_to_2500_nm": 44}, "ground_state": {"method": "r²SCAN", "program": "dft", "energy_above_hull_meV_per_atom": 0, "magnetic_order": "none"}, "notes_on_the_results": {"notes": ["The free electrons' plasma energy is 3.59 eV (4.6 along a, 2.6 along b and 3.2 along c). The plasmon is given for light polarised along a, where the crystal conducts best. That polarisation's ε₁ first rises through zero at 6.30 eV, but with an ε₂ of 3.3 that is too damped to count as a plasmon. With such a loss a zero counts only if its width is under a fifth of its energy, and this one's width is 2.96 eV. That polarisation has no plasmon up to 24 eV.", "For light polarised along a, the ε₂ of the transitions between bands is already over 1 at 0.3 eV, the lowest energy that is looked at, so no onset is given.", "At 633 nm, depending on the polarisation, it reflects 63% along a, 60% along b and 61% along c, a contrast of 3 points.", "The absorption of a small sphere of it in water has no strong, clear peak between 0.5 and 5 eV, but rises to 81 μm² per μm³ by 5 eV. The sphere's plasmon needs ε₁ near −3.5 and a small ε₂.", "From 5.86 eV to 6.30 eV, ε₁ is negative for one polarisation and positive for another, and that is the widest of several such stretches. But to count as hyperbolic it has to be larger in size than ε₂ in both, and no such range is 0.05 eV wide. Within that stretch it comes nearest at 6.04 eV, where ε is −0.38 + 3.7i along a, −0.13 + 4.4i along b and 0.51 + 4.2i along c."]}, "run_times": {"this_property": ["r²SCAN single point with independent-particle optics (11 atoms, 320 k-points, 160-point k-mesh for the optics, 196 bands, k·p interpolation between the k-points): 3.1 min on 4 vCPUs (AMD EPYC)."]}}